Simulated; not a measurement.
{"material": "amorphous SiO₂/largely crystalline HfO₂ with an oxide layer of Zr", "family": "dipole layers between amorphous silica and largely crystalline hafnia", "design": {"dopant": "Zr", "codopant": null, "share": 50}, "added_cations_1e14_per_cm2": {"Zr": 7.26}, "method": "Learned potentials made this structure. NEP89 quenched the two films, and PET-MAD relaxed them, and then, with every mass set to 25 u, melted the middle of the stack at 5000 K, held it at 3200 K for 4.5 ps, cooled it to 1400 K in 9 ps and then to 100 K, and relaxed it. r²SCAN at 500 eV (PAW, Γ point, dipole correction) then relaxed it for up to 12 steps, towards 0.12 eV/Å. Atoms tagged 0 stayed where the potentials put them, and those tagged 2 moved as one body. The undoped stacks' and crystalline oxides' values were calculated beforehand in the DFT code, with the same PAW files. A threshold shift is the vacuum step of a blank, which is the same stack with a layer of HfO₂, less this stack's.", "check_against_measurements": "This method missed its check: for six elements, differences between mean shifts were 0.32 V off, where 0.25 was allowed and predicting no change gives 0.44. That supports a large change's direction, and not its size. The other quantities are unchecked. No measured shift was compared for Zr.", "limits": "There is no silicon channel, gate metal or fixed charge, and the layer was put at the interface by hand. The potentials have no explicit long-range electrostatics. PET-MAD's energies favour large dipoles more than r²SCAN's do, so it probably exaggerates differences between layers. The slab's free faces can set its gap. The melt's height is fixed by an assumed volume for each oxide, which the added thickness mostly repeats.", "note": "This is one small glass. Its step scatters from glass to glass by 0.6 to 1.2 V, depending on the layer, so only the mean of many is a prediction. A state's shares are as the DFT code divides it among the atoms, and another division would give other shares.", "zero_of_the_shifts": "The blank only adds HfO₂ to HfO₂, which should shift nothing, yet its vacuum step lies 0.26 ± 0.05 V from that of the stack with no layer, for an unknown cause. So the zero of these shifts is unsure by about that much, and those from the blank were mostly more negative than the measured ones. This layer's mean shift is negative from the blank and positive from the stack with no layer, so the calculation doesn't show which way it moves a threshold.", "threshold_shift_of_all_cells_V": {"mean": -0.075, "standard_error": 0.065, "cells": 125, "mean_from_the_stack_with_no_layer": 0.199}, "r2SCAN": {"vacuum_step_hafnia_less_silica_eV": -1.094, "slab_gap_eV": 4.387, "highest_filled_state_shares": {"O": 0.94, "Si": 0.01, "Hf": 0.02, "Zr": 0.03}, "lowest_empty_state_shares": {"O": 0.4, "Si": 0.0, "Hf": 0.55, "Zr": 0.05}, "threshold_shift_V": -0.801, "largest_force_left_eV_per_angstrom": 0.11, "dopants": {"Zr": {"effective_coordination_number": 4.92, "oxygen_bond_angstrom": 2.048, "share_of_its_oxygens_on_Si": 0.55, "share_of_its_oxygens_on_Hf": 0.55}}, "Si_O_Si_bridges": 39, "oxygens_on_one_Si": 19, "O_O_bonds": 0}, "structure_from_the_learned_potentials": {"cell_angstrom": [10.5, 10.5, 29.0], "elements": "O O O O Si Si O Si Si Si Si O O Si O O O O Si O O O Si O O O Si Si O Si Si Si Si O O O O Si O O O Si O Si O O O O Si O O O O O O Si Si O Si O O O O O Si O O O O Si O O Hf O O O O O O O O O O O O O O Hf O Hf O Hf O O Hf O O O O O Hf Hf O Hf O O O O O Hf O Hf Hf Hf O Hf O Hf O Hf O O O O O O Hf Hf Hf O Hf O O O Hf Hf Hf O O O O Hf Hf O O O O O Zr Zr Zr O O O O O Zr O O O Zr Zr Zr O O Zr O O", "tags": "111001101011111101001001001001000101011101111011100000110100111010100101112111121122211222112212121121212222222112221212121211122212112121121112111111111111111111111111", "positions_angstrom": [[3.077, 9.036, 12.945], [6.932, 3.986, 12.497], [4.58, 7.621, 15.394], [1.158, 9.436, 7.165], [10.282, 9.322, 7.971], [7.527, 4.99, 11.407], [7.267, 0.686, 11.561], [3.871, 9.848, 6.479], [5.757, 6.472, 15.255], [7.702, 5.45, 6.431], [4.297, 0.039, 9.287], [4.055, 7.063, 10.641], [1.252, 3.135, 10.641], [9.95, 4.317, 16.929], [5.202, 9.993, 12.434], [0.666, 7.81, 18.105], [6.388, 6.367, 6.231], [1.484, 5.56, 10.998], [8.786, 3.986, 8.824], [4.925, 8.612, 6.309], [10.302, 4.527, 8.983], [4.45, 1.598, 8.801], [5.206, 7.167, 6.992], [7.244, 8.515, 11.752], [5.641, 7.363, 8.557], [8.546, 9.056, 5.391], [6.944, 1.069, 15.05], [4.771, 2.083, 7.287], [7.656, 3.997, 5.696], [1.197, 4.58, 9.743], [1.164, 9.407, 5.553], [3.706, 4.853, 7.887], [9.131, 0.048, 5.794], [4.789, 4.941, 9.071], [3.899, 6.18, 6.952], [9.461, 2.048, 11.838], [9.299, 10.493, 7.424], [0.57, 2.05, 11.708], [8.196, 3.972, 10.311], [6.363, 10.079, 15.275], [9.624, 7.906, 7.511], [0.174, 9.687, 11.113], [3.343, 10.392, 10.575], [8.611, 0.805, 12.451], [5.732, 9.936, 9.843], [0.422, 7.996, 5.145], [1.049, 0.566, 11.311], [6.445, 5.941, 10.695], [5.22, 6.352, 9.777], [3.931, 3.467, 7.056], [6.352, 2.299, 7.155], [4.395, 0.877, 6.244], [0.125, 0.099, 5.088], [2.744, 9.601, 5.294], [9.451, 9.958, 12.133], [3.59, 10.373, 12.158], [9.46, 7.758, 5.875], [8.408, 6.132, 12.178], [7.792, 2.586, 6.502], [8.871, 6.288, 5.655], [0.897, 8.338, 11.488], [8.286, 0.945, 14.045], [5.702, 5.997, 19.835], [8.246, 1.367, 5.512], [6.413, 9.828, 11.331], [8.867, 2.793, 7.713], [3.338, 1.19, 12.992], [2.251, 5.004, 8.586], [7.91, 5.144, 8.036], [7.711, 7.426, 12.935], [3.472, 9.816, 8.067], [10.31, 9.551, 9.547], [1.981, 6.144, 18.449], [3.239, 3.51, 14.312], [1.472, 9.475, 23.91], [2.277, 5.797, 16.461], [8.444, 9.393, 20.151], [8.644, 4.273, 18.007], [9.902, 5.706, 16.143], [6.715, 5.977, 23.912], [3.18, 9.456, 20.272], [3.194, 6.007, 20.195], [1.787, 7.724, 22.093], [9.53, 9.48, 23.86], [9.526, 5.984, 23.867], [8.643, 0.816, 18.382], [8.424, 2.585, 20.205], [5.567, 0.727, 23.481], [4.317, 4.234, 21.9], [8.159, 5.98, 22.39], [6.07, 0.635, 18.243], [4.614, 7.759, 19.766], [4.317, 0.727, 21.895], [7.043, 4.229, 22.097], [6.848, 6.0, 18.114], [7.042, 0.728, 22.096], [3.194, 7.848, 18.305], [4.273, 5.987, 23.858], [0.491, 5.998, 19.947], [6.133, 4.034, 18.298], [5.571, 4.228, 23.484], [4.644, 0.662, 19.812], [7.041, 7.729, 22.099], [4.67, 4.194, 19.817], [1.79, 0.727, 22.093], [9.569, 0.728, 21.906], [9.529, 2.478, 23.861], [6.716, 9.479, 23.912], [1.788, 4.231, 22.087], [2.905, 9.476, 22.376], [4.274, 9.48, 23.85], [9.945, 0.752, 19.849], [1.943, 9.469, 18.622], [0.324, 0.726, 23.487], [9.568, 4.231, 21.907], [5.567, 7.728, 23.485], [7.602, 1.784, 16.344], [0.325, 4.227, 23.488], [0.478, 2.498, 19.883], [0.322, 7.726, 23.491], [10.08, 2.906, 16.211], [1.471, 5.973, 23.911], [6.324, 7.119, 13.734], [1.472, 2.48, 23.904], [5.731, 2.384, 20.048], [5.221, 5.752, 16.816], [7.174, 2.345, 18.52], [2.908, 5.978, 22.379], [8.157, 9.479, 22.389], [4.274, 2.479, 23.849], [9.778, 4.315, 19.842], [6.716, 2.478, 23.908], [3.312, 4.241, 18.303], [3.207, 2.513, 20.219], [8.159, 2.478, 22.387], [9.787, 7.65, 19.741], [2.906, 2.48, 22.374], [2.565, 2.632, 16.502], [0.67, 0.658, 17.983], [9.57, 7.725, 21.906], [7.259, 6.629, 16.03], [2.301, 1.54, 14.794], [7.259, 9.461, 18.487], [4.316, 7.727, 21.897], [1.113, 2.607, 13.128], [5.758, 9.468, 20.077], [2.501, 6.049, 13.339], [5.778, 1.931, 14.383], [9.048, 7.56, 16.0], [9.677, 0.884, 16.374], [5.225, 3.49, 13.303], [8.48, 7.461, 18.173], [3.175, 0.662, 18.404], [5.215, 5.026, 14.604], [3.345, 10.487, 15.498], [0.651, 4.326, 18.094], [3.624, 4.529, 16.16], [6.001, 7.912, 18.182], [8.457, 5.911, 20.233], [8.784, 9.495, 16.616], [2.057, 2.427, 18.482], [4.625, 9.357, 14.618], [2.51, 7.301, 11.874], [0.605, 0.57, 15.084], [8.789, 7.902, 14.058], [2.312, 4.232, 12.567], [0.493, 9.491, 20.027], [4.014, 3.872, 11.765]]}, "structure_after_r2SCAN": {"cell_angstrom": [10.5, 10.5, 29.0], "elements": "O O O O Si Si O Si Si Si Si O O Si O O O O Si O O O Si O O O Si Si O Si Si Si Si O O O O Si O O O Si O Si O O O O Si O O O O O O Si Si O Si O O O O O Si O O O O Si O O Hf O O O O O O O O O O O O O O Hf O Hf O Hf O O Hf O O O O O Hf Hf O Hf O O O O O Hf O Hf Hf Hf O Hf O Hf O Hf O O O O O O Hf Hf Hf O Hf O O O Hf Hf Hf O O O O Hf Hf O O O O O Zr Zr Zr O O O O O Zr O O O Zr Zr Zr O O Zr O O", "tags": "111001101011111101001001001001000101011101111011100000110100111010100101112111121122211222112212121121212222222112221212121211122212112121121112111111111111111111111111", "positions_angstrom": [[3.233, 9.053, 12.938], [6.921, 3.918, 12.453], [4.775, 7.616, 15.476], [1.158, 9.436, 7.165], [10.282, 9.322, 7.971], [7.495, 4.961, 11.386], [7.362, 0.705, 11.344], [3.871, 9.848, 6.479], [5.905, 6.44, 15.221], [7.702, 5.45, 6.431], [4.323, 0.031, 9.27], [4.042, 7.094, 10.612], [1.31, 3.208, 10.642], [10.18, 4.25, 16.853], [5.368, 10.023, 12.383], [0.928, 7.723, 18.079], [6.388, 6.367, 6.231], [1.474, 5.641, 10.986], [8.786, 3.986, 8.824], [4.925, 8.612, 6.309], [10.288, 4.548, 9.025], [4.45, 1.598, 8.801], [5.206, 7.167, 6.992], [7.357, 8.515, 11.665], [5.641, 7.363, 8.557], [8.546, 9.056, 5.391], [7.032, 1.156, 15.014], [4.771, 2.083, 7.287], [7.656, 3.997, 5.696], [1.202, 4.633, 9.753], [1.164, 9.407, 5.553], [3.706, 4.853, 7.887], [9.131, 0.048, 5.794], [4.789, 4.943, 9.068], [3.899, 6.18, 6.952], [9.52, 2.139, 11.718], [9.299, 10.493, 7.424], [0.631, 2.087, 11.65], [8.137, 3.952, 10.277], [6.499, 10.138, 15.171], [9.624, 7.906, 7.511], [0.207, 9.748, 11.094], [3.418, 10.381, 10.59], [8.636, 0.915, 12.32], [5.769, 9.907, 9.767], [0.422, 7.996, 5.145], [1.092, 0.626, 11.176], [6.403, 5.94, 10.731], [5.205, 6.356, 9.776], [3.931, 3.467, 7.056], [6.352, 2.299, 7.155], [4.395, 0.877, 6.244], [0.125, 0.099, 5.088], [2.744, 9.601, 5.294], [9.51, 10.066, 12.129], [3.756, 10.382, 12.153], [9.46, 7.758, 5.875], [8.42, 6.078, 12.137], [7.792, 2.586, 6.502], [8.871, 6.288, 5.655], [0.94, 8.434, 11.556], [8.247, 1.118, 13.872], [5.974, 5.906, 19.758], [8.246, 1.367, 5.512], [6.52, 9.825, 11.223], [8.867, 2.793, 7.713], [3.513, 1.234, 12.944], [2.251, 5.004, 8.586], [7.91, 5.144, 8.036], [7.792, 7.425, 12.862], [3.472, 9.816, 8.067], [10.312, 9.517, 9.549], [2.235, 6.06, 18.42], [3.256, 3.537, 14.269], [1.763, 9.383, 23.848], [2.514, 5.726, 16.43], [8.724, 9.295, 20.08], [8.883, 4.21, 17.936], [10.113, 5.638, 16.057], [7.006, 5.885, 23.851], [3.463, 9.372, 20.209], [3.476, 5.91, 20.141], [2.078, 7.633, 22.032], [9.821, 9.388, 23.799], [9.817, 5.892, 23.806], [8.876, 0.722, 18.334], [8.694, 2.504, 20.143], [5.858, 0.636, 23.42], [4.608, 4.143, 21.838], [8.45, 5.889, 22.329], [6.312, 0.544, 18.187], [4.886, 7.668, 19.707], [4.608, 0.636, 21.833], [7.333, 4.138, 22.036], [7.102, 5.898, 18.038], [7.332, 0.637, 22.035], [3.449, 7.756, 18.267], [4.564, 5.895, 23.796], [0.76, 5.904, 19.905], [6.369, 3.942, 18.241], [5.862, 4.137, 23.423], [4.9, 0.574, 19.747], [7.332, 7.637, 22.038], [4.929, 4.104, 19.758], [2.081, 0.636, 22.031], [9.86, 0.637, 21.845], [9.82, 2.387, 23.8], [7.006, 9.387, 23.851], [2.078, 4.139, 22.026], [3.196, 9.385, 22.315], [4.565, 9.388, 23.788], [10.205, 0.664, 19.785], [2.2, 9.378, 18.573], [0.615, 0.635, 23.426], [9.859, 4.139, 21.846], [5.857, 7.636, 23.424], [7.818, 1.737, 16.308], [0.616, 4.136, 23.427], [0.742, 2.414, 19.82], [0.613, 7.634, 23.43], [10.312, 2.83, 16.146], [1.762, 5.882, 23.85], [6.408, 7.186, 13.697], [1.762, 2.389, 23.842], [5.996, 2.291, 20.001], [5.463, 5.633, 16.742], [7.414, 2.262, 18.478], [3.198, 5.887, 22.318], [8.448, 9.387, 22.327], [4.565, 2.388, 23.787], [10.032, 4.229, 19.776], [7.006, 2.387, 23.847], [3.543, 4.147, 18.257], [3.478, 2.419, 20.159], [8.45, 2.387, 22.326], [10.045, 7.559, 19.672], [3.197, 2.388, 22.313], [2.775, 2.533, 16.451], [0.9, 0.568, 17.923], [9.86, 7.634, 21.845], [7.451, 6.562, 15.925], [2.42, 1.498, 14.748], [7.5, 9.368, 18.442], [4.607, 7.635, 21.835], [1.18, 2.559, 13.093], [6.037, 9.379, 20.018], [2.462, 6.124, 13.356], [5.8, 2.088, 14.573], [9.236, 7.488, 15.88], [9.872, 0.804, 16.344], [5.195, 3.475, 13.25], [8.737, 7.364, 18.086], [3.419, 0.576, 18.345], [5.258, 5.075, 14.48], [3.493, 10.451, 15.406], [0.878, 4.258, 18.021], [3.828, 4.439, 16.123], [6.254, 7.818, 18.118], [8.728, 5.827, 20.17], [8.975, 9.414, 16.528], [2.305, 2.336, 18.43], [4.795, 9.295, 14.586], [2.527, 7.352, 11.881], [0.746, 0.484, 15.004], [8.919, 7.865, 13.948], [2.268, 4.306, 12.593], [0.769, 9.415, 19.981], [3.953, 3.981, 11.758]]}, "run_times": ["melt and quench of 2 cells with the learned potential PET-MAD, 64 runs (168 atoms): 2,068 to 5,684 s each on 4 vCPUs (AMD EPYC, Intel Xeon).", "r²SCAN relaxation, 127 runs (168 atoms): 86 to 1,013 s each on 16 vCPUs (AMD EPYC, Intel Xeon).", "HSE06 single point, 4 runs (168 atoms): 453 to 601 s each on 16 vCPUs (AMD EPYC)."]}